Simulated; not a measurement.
{"formula": "CaSiO3", "space_group": "P2_1/m", "property": "elastic stiffness", "method": {"name": "r²SCAN, from the stresses under strains of about 1% with the atoms relaxed, at 0 K", "program": "dft", "known_error": "In our tests of r²SCAN on semiconductors and insulators without moments, the bulk modulus was typically 6% from the measured one (167 crystals), and the shear modulus 4%, mostly too high (57)."}, "notes": ["The constants are the independent ones, in Voigt's notation, with x along a and y in the plane of a and b.", "The first three moduli are a polycrystal's, as Hill's means of Reuss's and Voigt's bounds, and they give the sound speeds and the Debye temperature. The hydrostatic bulk modulus is a single crystal's, in the limit of zero pressure. The minimum conductivity is Cahill's estimate of what vibrations alone would carry in the same solid fully disordered, at high temperature, and isn't the crystal's.", "An elastically stable crystal can still have unstable vibrations.", "The remaining notes are on the crystal's structure and ground state.", "The gap in r²SCAN is typically 20 to 30% too narrow, by our tests."], "caution": "The crystal's structure or ground state is in some doubt; see the notes after the results.", "structure": {"cell": {"a": 7.03, "b": 6.972, "c": 8.078, "beta": 97.02}, "sites": [["Ca", "2e", 0.0098, 0.25, 0.0105], ["Ca", "2e", 0.0943, 0.25, 0.6248], ["Ca", "2e", 0.6379, 0.25, 0.2958], ["Si", "2e", 0.5165, 0.25, 0.8616], ["Si", "4f", 0.2452, 0.0185, 0.3263], ["O", "2e", 0.2929, 0.25, 0.8767], ["O", "2e", 0.2988, 0.25, 0.3376], ["O", "2e", 0.6715, 0.25, 0.0242], ["O", "4f", 0.059, 0.517, 0.1944], ["O", "4f", 0.2051, 0.5462, 0.5085], ["O", "4f", 0.4414, 0.5634, 0.2611]], "relaxed_in": "r²SCAN", "starting_structure": "a calculated one from the Open Quantum Materials Database"}, "values": {"bulk_modulus_GPa": 95.5, "shear_modulus_GPa": 41.4, "young_modulus_GPa": 109, "poisson_ratio": 0.31, "elastically_stable": true, "elastic_constants_GPa": {"C11": 145, "C12": 42.0, "C13": 78.5, "C22": 222, "C23": 56.0, "C33": 146, "C44": 29.5, "C55": 37.9, "C66": 41.7, "C15": 1.8, "C25": -4.3, "C35": 6.8, "C46": 5.1}, "density_g_per_cm3": 2.94, "hydrostatic_bulk_modulus_GPa": 94.9, "bulk_modulus_bounds_GPa": [94.9, 96.1], "shear_modulus_bounds_GPa": [38.6, 44.2], "universal_anisotropy_index": 0.74, "bulk_over_shear_modulus": 2.31, "young_moduli_along_x_y_z_GPa": [102, 198, 97.1], "linear_compressibilities_along_x_y_z_per_TPa": [4.19, 2.82, 3.54], "longitudinal_sound_speed_km_per_s": 7.15, "transverse_sound_speed_km_per_s": 3.75, "mean_sound_speed_km_per_s": 4.19, "debye_temperature_K": 530, "minimum_lattice_thermal_conductivity_W_per_m_K": 1.5}, "measured": ["Measured on CaSiO3 (wollastonite, P-1): Debye temperature 594 K (from elastic constants).", "Measured on CaSiO3 (perovskite, Pm-3m): bulk modulus 246 GPa (298 K, extrapolated to zero pressure (unquenchable phase), K0' fixed at 4, XRD compression).", "Measured on CaSiO3 (perovskite, Pm-3m): bulk modulus 232 GPa (298 K, isothermal).", "Measured on CaSiO3 (cubic perovskite, Pm-3m): bulk modulus 232 GPa (extrapolated to zero pressure, with K' = 4.8, multiple-anvil P-V-T).", "Measured on CaSiO3 (pseudowollastonite (triclinic), P-1): density 2.899 g/cm³ (298 K).", "Measured on CaSiO3 (wollastonite, P-1): density 2.909 g/cm³ (298 K, X-ray).", "Measured on CaSiO3 (phase not stated): density 2905 kg/m³.", "Measured on CaSiO3 (wollastonite, P-1): longitudinal speed of sound 7.48 km/s.", "Measured on CaSiO3 (wollastonite, P-1): transverse speed of sound 4.26 km/s."], "ground_state": {"method": "r²SCAN", "program": "dft", "energy_above_hull_meV_per_atom": 56, "magnetic_order": "none"}, "notes_on_the_results": {"notes": ["The remaining notes are on the crystal's structure and ground state.", "The crystal's relaxation began in space group P-1 with 30 atoms in the primitive cell, and ended within 0.03 Å of the higher symmetry of space group P2_1/m.", "The crystal lies 56 meV per atom above another structure of this formula, a measured one (COD 9005777) in space group P-1."]}, "run_times": {"this_property": ["r²SCAN relaxation in a fixed cell for the elastic constants, 13 runs (30 atoms, 48 k-points): from 13 s to 45 s (both of those: 6 steps) on 16 vCPUs, summing to 5.8 min."]}}